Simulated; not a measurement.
{"formula": "MnInCl6", "space_group": "C2", "property": "relaxed structure and formation energy", "method": {"name": "r²SCAN+U+rVV10 (U = 1.7 eV on Mn)", "program": "dft", "known_error": "On oxides and halides with a U in our tests, it missed measured formation enthalpies by 0.03 eV per atom and volumes by 2% on average. Its competing phases and elements may have used any of our builds. Put on one zero, their energies agreed within 0.13 meV per atom in nine of ten, but about one magnetic run in fifty ended in another state."}, "notes": ["The hull is built from a list of measured and predicted phases of these elements, in the same method. Most of those were relaxed by a learned potential and then loosely by DFT, which in a few left the potential's cell as it was.", "The energies of the metals with a U, and of O₂, F₂ and Cl₂, each have a shift that is fitted to measured formation enthalpies.", "A label such as Cl1 counts that element's sites, in the structure's order.", "Through its 6 Cl, Mn shares edges with 3 In. Through its 6 Cl, In shares edges with 3 Mn.", "The formation energy is relative to Mn's fitted energy, fcc In and Cl₂'s fitted energy.", "Our list of phases has no other structure of this formula, so none was compared.", "In our tests on five chlorides and bromides, the gap in r²SCAN with a U was up to 1.5 eV too narrow.", "r²SCAN+U+rVV10 can choose the wrong magnetic order, or give one to a crystal that really has none."], "caution": "Some of these results are doubtful; see the notes after them.", "values": {"formation_energy_eV_per_atom": -1.298, "energy_above_hull_meV_per_atom": 17, "band_gap_eV": 0.43, "gap_is_direct": false, "least_direct_gap_eV": 0.55, "density_g_per_cm3": 3.21, "volume_Å3_per_atom": 24.7, "magnetic_order": "ferromagnetic", "kind_of_order_is_decided_in_this_method": false, "net_moment_μB_per_formula_unit": 4.0, "dimensions_of_bonding": 2, "is_polar": true, "nearest_neighbours_Å": {"Mn–Cl": 2.29, "In–Cl": 2.49}, "neighbours": {"Mn": "6 Cl (2 at 2.29, 2 at 2.46 and 2 at 2.48 Å) [MnCl₆ octahedron]", "In": "6 Cl (4 at 2.49 and 2 at 2.61 Å) [InCl₆ octahedron, angles 81 to 96°]", "Cl1": "1 Mn at 2.48 Å and 1 In at 2.49 Å (Mn–Cl–In 92°)", "Cl2": "1 Mn at 2.29 Å and 1 In at 2.61 Å (Mn–Cl–In 96°)", "Cl3": "1 Mn at 2.46 Å and 1 In at 2.49 Å (Mn–Cl–In 95°)"}, "shortest_distances_of_other_pairs_Å": {"Mn–In": 3.59}, "lowest_mixture_of_other_formulas": [{"formula": "InCl3", "space_group": "C2/m", "share_of_atoms": 0.5, "formation_energy_eV_per_atom": -1.377, "structure_is_by_analogy": true}, {"formula": "MnCl3", "space_group": "P-1", "share_of_atoms": 0.5, "formation_energy_eV_per_atom": -1.253, "structure_is_by_analogy": true}], "energy_above_that_mixture_meV_per_atom": 17}, "structure": {"cell": {"a": 6.132, "b": 11.066, "c": 6.087, "beta": 106.92}, "sites": [["Mn", "2a", 0, 0, 0], ["In", "2a", 0, 0.6759, 0], ["Cl", "4c", 0.2267, 0.8387, 0.2452], ["Cl", "4c", 0.2367, 0.0053, 0.7712], ["Cl", "4c", 0.2441, 0.152, 0.2476]], "relaxed_in": "r²SCAN+U+rVV10 (U = 1.7 eV on Mn)", "before_relaxation": {"source": "a calculated one from the Open Quantum Materials Database", "space_group": "C2", "cell": {"a": 6.252, "b": 11.141, "c": 6.323, "beta": 107.62}, "sites": [["Mn", "2a", 0, 0, 0], ["In", "2a", 0, 0.6744, 0], ["Cl", "4c", 0.2216, 0.8392, 0.2379], ["Cl", "4c", 0.2261, 0.0061, 0.7782], ["Cl", "4c", 0.2461, 0.1486, 0.239]]}}, "notes_on_the_results": {"notes": ["DFT reaches this structure both by itself and after a learned potential has taken the relaxation's first steps. No distortion of lower symmetry was looked for, except any that an order of spins or orbitals brings, so the crystal may be unstable against one.", "The strongest bonds, judged by their lengths, form layers, and the shortest contact between those is Cl–Cl at 3.59 Å.", "The magnetic order is undecided, since the lowest states are too close to rank with confidence.", "The gap depends on the order: in r²SCAN+U+rVV10 and on the same k-points, another state, with opposed spins and no net moment, has a gap that is 0.13 eV wider.", "Occupations of the d shells' natural orbitals, out of 1 for each spin, with U = 1.7 eV on Mn: Mn, majority 1.00 × 3, 0.99, 0.62 and minority 0.24, 0.16, 0.06 × 2, 0.04.", "The electrons with a U may settle in several states, and this is the lowest that a search found in this cell.", "The band gap is indirect, from the zone-boundary point k = (0, 1, 0) to a point near k = (0.35, 0, −0.3). Both edges of the gap belong to the majority spin. The least direct gap within one spin lies at a point near k = (0.35, 0, −0.4). Here k is in the reciprocal axes of the conventional cell."]}, "run_times": {"relaxation_and_ground_state": ["The learned potential PET-OMat, first guess at the structure, which DFT may not use (8 atoms): 9 s on 4 vCPUs (AMD EPYC).", "r²SCAN+U+rVV10 single point, 8 runs (8 atoms, spin-polarised): from 11 s (3×3×3 k-mesh, light settings) to 28 s (96 k-points, light settings) on 4 vCPUs (Intel Xeon), summing to 2.5 min.", "r²SCAN+U+rVV10 single point, 8 runs (spin-polarised): from 8 s (8 atoms, 192 k-points) to 19 s (16 atoms, 48 k-points, light settings) on 16 vCPUs, summing to 2.0 min.", "r²SCAN+U+rVV10 search for the lowest filling of the orbitals, 3 runs (8 atoms, 18 k-points, spin-polarised, light settings): 19 to 31 s each on 4 vCPUs (Intel Xeon), summing to 80 s.", "r²SCAN+U+rVV10 relaxation, 5 runs (spin-polarised): from 13 s (8 atoms, 45 k-points, 7 steps) to 31 s (8 atoms, 192 k-points, 2 steps) on 16 vCPUs, summing to 99 s.", "r²SCAN+U+rVV10 single point with band energies, 3 runs (8 atoms, 192 k-points, spin-polarised): from 24 s (bands at 27 k-points) to 35 s (bands at 188 k-points) on 16 vCPUs (Intel Xeon), summing to 92 s.", "Together these used 1.7 vCPU-hours."]}}